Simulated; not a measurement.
{"formula": "InZr2S4", "space_group": "P2/m", "property": "optical response and colour of a metal", "method": {"name": "r²SCAN+rVV10", "program": "dft", "known_error": "In our tests on 21 metals, its reflectance near 633 nm missed the measured one by 4 percentage points in the median, but by 19 to 28 in copper, TiN and AuAl₂, and in an earlier test by 38 in VN."}, "notes": ["The spectrum is that of independent particles, without local fields or spin–orbit coupling. The free electrons' damping isn't calculated, but taken as 0.1 eV. The transitions between bands are smeared by 0.1 eV, and their lifetimes, which would smooth peaks and dips, are left out.", "A reflectance is a flat surface's at normal incidence, and the colour is that of its mirror reflection in daylight. They and ε are means over polarisations. The film is free-standing and has that mean ε, and the sunlight is AM1.5G. The sphere is far smaller than the wavelength, and a value for a range is a mean over photon energy.", "The lowest plasmon is taken as the first energy at which ε₁ rises through zero with an ε₂ under 2, or under 5 if that zero is sharp. The strongest peak of energy loss can lie far higher."], "values": {"unscreened_plasma_energy_of_free_electrons_eV": 2.84, "least_unscreened_plasma_energy_over_polarisations_eV": 1.47, "polarisation_of_plasmon_and_onset": "in the direction in which the crystal conducts best", "lowest_plasmon_eV": 1.13, "interband_onset_eV": null, "width_of_clear_window_above_plasmon_eV": 0.16, "reflectance_percent": {"450 nm": 38, "550 nm": 29, "633 nm": 25, "650 nm": 25}, "permittivity_at_633_nm": {"ε1": 7.4, "ε2": 3.6}, "interband_ε2": {"0.5 eV": 3.5, "0.75 eV": 0.71, "1 eV": 0.6, "1.25 eV": 1.3, "1.5 eV": 2.6, "2 eV": 3.4, "3 eV": 7.9, "5 eV": 7.8}, "colour_CIELAB": {"L*": 61, "a*": -2, "b*": -11, "C*": 11}, "sunlight_absorbed_by_an_opaque_piece_percent": 69, "daylight_through_a_10_nm_film_percent": 57, "width_of_hyperbolic_range_eV": 0.47, "absorption_of_a_small_sphere_in_water_um2_per_um3": {"400 to 700 nm": 11, "700 to 1350 nm": 8.4}, "mean_interband_ε2_from_800_to_2500_nm": 1.4}, "structure": {"cell": {"a": 6.279, "b": 3.613, "c": 7.766, "beta": 92.15}, "sites": [["In", "1a", 0, 0, 0], ["Zr", "1c", 0, 0, 0.5], ["Zr", "1h", 0.5, 0.5, 0.5], ["S", "2m", 0.3242, 0, 0.3055], ["S", "2n", 0.1759, 0.5, 0.6957]], "relaxed_in": "r²SCAN+rVV10", "starting_structure": "a calculated one from the Alexandria database"}, "ground_state": {"method": "r²SCAN+rVV10", "program": "dft", "energy_above_hull_meV_per_atom": 43, "magnetic_order": "none"}, "notes_on_the_results": {"notes": ["The free electrons' plasma energy is 2.84 eV (3.5 along b, 3.1 along a and 1.5 along c). The plasmon is given for light polarised in the direction in which the crystal conducts best. With the transitions between bands, the lowest plasmon lies at 1.13 eV, where that polarisation's ε₁ rises through zero and ε₂, with the free electrons' part, is 1.4.", "Up to 8 eV, the mean ε₂ of the transitions between bands has local peaks of 11 at 2.7 eV and 9.2 at 5.8 eV. For light polarised in the direction in which the crystal conducts best, the ε₂ of the transitions between bands is already over 1 at 0.3 eV, the lowest energy that is looked at, so no onset is given. But it falls under 1 higher up. Counting only energies below 5 eV, it stays there longest from 0.68 eV, and that stretch ends at 1.29 eV. It stays under 1 from the plasmon up to 1.29 eV, which is a clear window of 0.16 eV.", "At 633 nm, depending on the polarisation, the reflectance runs from 22 to 29%, a contrast of 6 points by the unrounded values.", "Between 0.5 and 5 eV, a small sphere of it in water absorbs with its most prominent peak at 0.99 eV, where its cross-section for each volume is 32 μm² per μm³ and ε is −3.7 + 1.5i for the polarisation that absorbs most. The sphere's plasmon needs ε₁ near −3.5 and a small ε₂.", "From 0.60 eV to 1.07 eV the crystal is hyperbolic: ε₁ is negative for one polarisation and positive for another, and in both larger in size than ε₂. The loss matters least at 0.77 eV, where ε is −14 + 3.1i along b and 5.4 + 1.2i along c. Its lower end is set by the positive ε₁, and just beyond it ε is 2.2 + 2.5i perpendicular to the ab plane. Its upper end is set by the negative ε₁, and just beyond it ε is −1.1 + 1.4i along b."]}, "run_times": {"this_property": ["r²SCAN+rVV10 single point with independent-particle optics (7 atoms, 320 k-points, 60 empty bands, k·p interpolation between the k-points): 28 min on 4 vCPUs (AMD EPYC)."]}}